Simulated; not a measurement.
{"series": "Ions by the loss of EtCp from In(EtCp)Meₙ, in the gas", "what_changes": "the number of Me ligands, n", "about": "These values are gathered from the members' own records, and the series may have further members that aren't given here. A pair of members is compared in the methods that have both. The methods disagree on it if two put it in opposite orders, each by more than any stated margin, and it's otherwise too close to tell if one is within that margin. Signs are counted likewise. A percentage is null where the mean size is within the margin. Agreement between methods doesn't show that they're right.", "quantities": [{"quantity": "the threshold at 0 K of dissociative attachment, with the electron on what is lost, in eV", "methods_and_checks": ["A threshold is the least energy that an electron has to bring for the parts at rest, with no barrier or resonance calculated, and a negative one means that the step gives out energy. Single points in PySCF, in a triple-zeta basis with diffuse functions (quadruple zeta for CCSD(T)), on ωB97X-D3(BJ) structures, with a shared spin–orbit shift and, unless the value is vertical, zero-point energy. A member may never have been made. Each ion has the lowest form that any start reached. Other isomers weren't searched for, and may lie lower. Thresholds of attachment aren't checked against measurements."], "members": [{"member": "e⁻ + In(EtCp)Me → InMe + EtCp⁻", "ωB97M-V": -0.58, "PBE0-D3(BJ)": -0.48, "r²SCAN-D4": -0.38, "B2GP-PLYP-D3(BJ)": -0.51}, {"member": "e⁻ + In(EtCp)Me2 → InMe2 + EtCp⁻", "ωB97M-V": 0.88, "PBE0-D3(BJ)": 0.86, "r²SCAN-D4": 0.79, "B2GP-PLYP-D3(BJ)": 0.94}], "agreement": {"margin": 0.05, "all methods": {"on_each_member's_sign": {"agree": 2, "disagree": 0}, "on_each_pair's_order": {"agree": 1, "disagree": 0}}, "PBE0-D3(BJ) against ωB97M-V": {"on_each_member's_sign": {"agree": 2, "disagree": 0}, "on_each_pair's_order": {"agree": 1, "disagree": 0}, "mean_difference": 0.04, "mean_absolute_difference_as_percent_of_the_mean_size": 8.2, "mean_absolute_difference_in_changes_between_members_as_percent_of_their_mean_size": 8.2}, "r²SCAN-D4 against ωB97M-V": {"on_each_member's_sign": {"agree": 2, "disagree": 0}, "on_each_pair's_order": {"agree": 1, "disagree": 0}, "mean_difference": 0.055, "mean_absolute_difference_as_percent_of_the_mean_size": 19.9, "mean_absolute_difference_in_changes_between_members_as_percent_of_their_mean_size": 19.9}, "B2GP-PLYP-D3(BJ) against ωB97M-V": {"on_each_member's_sign": {"agree": 2, "disagree": 0}, "on_each_pair's_order": {"agree": 1, "disagree": 0}, "mean_difference": 0.065, "mean_absolute_difference_as_percent_of_the_mean_size": 8.9, "mean_absolute_difference_in_changes_between_members_as_percent_of_their_mean_size": 0.7}}}, {"quantity": "the threshold at 0 K of dissociative ionisation, in eV", "methods_and_checks": ["A threshold is the least energy that an electron has to bring for the parts at rest, with no barrier or resonance calculated, and a negative one means that the step gives out energy. Single points in PySCF, in a triple-zeta basis with diffuse functions (quadruple zeta for CCSD(T)), on ωB97X-D3(BJ) structures, with a shared spin–orbit shift and, unless the value is vertical, zero-point energy. A member may never have been made. Each ion has the lowest form that any start reached. Other isomers weren't searched for, and may lie lower. The check that follows covers only the members that are marked as within it. On 16 measured thresholds of dissociative ionisation (of halomethanes, three hydrides and three carbonyls), ωB97M-V is off by a mean of 0.25 eV (2.1%), which passes the limit of 3% that was set beforehand, as do its trends."], "members": [{"member": "e⁻ + In(EtCp)Me → InMe⁺ + EtCp + 2 e⁻", "ωB97M-V": 8.49, "PBE0-D3(BJ)": 8.43, "r²SCAN-D4": 8.45, "B2GP-PLYP-D3(BJ)": 8.54}, {"member": "e⁻ + In(EtCp)Me2 → InMe2⁺ + EtCp + 2 e⁻", "ωB97M-V": 8.36, "PBE0-D3(BJ)": 8.28, "r²SCAN-D4": 8.26, "B2GP-PLYP-D3(BJ)": 8.46}], "agreement": {"margin": 0.05, "all methods": {"on_each_member's_sign": {"agree": 2, "disagree": 0}, "on_each_pair's_order": {"agree": 1, "disagree": 0}}, "PBE0-D3(BJ) against ωB97M-V": {"on_each_member's_sign": {"agree": 2, "disagree": 0}, "on_each_pair's_order": {"agree": 1, "disagree": 0}, "mean_difference": -0.07, "mean_absolute_difference_as_percent_of_the_mean_size": 0.8, "mean_absolute_difference_in_changes_between_members_as_percent_of_their_mean_size": 15.4}, "r²SCAN-D4 against ωB97M-V": {"on_each_member's_sign": {"agree": 2, "disagree": 0}, "on_each_pair's_order": {"agree": 1, "disagree": 0}, "mean_difference": -0.07, "mean_absolute_difference_as_percent_of_the_mean_size": 0.8, "mean_absolute_difference_in_changes_between_members_as_percent_of_their_mean_size": 46.2}, "B2GP-PLYP-D3(BJ) against ωB97M-V": {"on_each_member's_sign": {"agree": 2, "disagree": 0}, "on_each_pair's_order": {"agree": 1, "disagree": 0}, "mean_difference": 0.075, "mean_absolute_difference_as_percent_of_the_mean_size": 0.9, "mean_absolute_difference_in_changes_between_members_as_percent_of_their_mean_size": 38.5}}}, {"quantity": "the threshold at 0 K of dissociative attachment, with the electron on what remains, in eV", "methods_and_checks": ["A threshold is the least energy that an electron has to bring for the parts at rest, with no barrier or resonance calculated, and a negative one means that the step gives out energy. Single points in PySCF, in a triple-zeta basis with diffuse functions (quadruple zeta for CCSD(T)), on ωB97X-D3(BJ) structures, with a shared spin–orbit shift and, unless the value is vertical, zero-point energy. A member may never have been made. Each ion has the lowest form that any start reached. Other isomers weren't searched for, and may lie lower. Thresholds of attachment aren't checked against measurements."], "members": [{"member": "e⁻ + In(EtCp)Me → InMe⁻ + EtCp", "ωB97M-V": 0.98, "PBE0-D3(BJ)": 0.92, "r²SCAN-D4": 0.9, "B2GP-PLYP-D3(BJ)": 1.12}, {"member": "e⁻ + In(EtCp)Me2 → InMe2⁻ + EtCp", "ωB97M-V": 1.31, "PBE0-D3(BJ)": 1.31, "r²SCAN-D4": 1.2, "B2GP-PLYP-D3(BJ)": 1.44}], "agreement": {"margin": 0.05, "all methods": {"on_each_member's_sign": {"agree": 2, "disagree": 0}, "on_each_pair's_order": {"agree": 1, "disagree": 0}}, "PBE0-D3(BJ) against ωB97M-V": {"on_each_member's_sign": {"agree": 2, "disagree": 0}, "on_each_pair's_order": {"agree": 1, "disagree": 0}, "mean_difference": -0.03, "mean_absolute_difference_as_percent_of_the_mean_size": 2.6, "mean_absolute_difference_in_changes_between_members_as_percent_of_their_mean_size": 18.2}, "r²SCAN-D4 against ωB97M-V": {"on_each_member's_sign": {"agree": 2, "disagree": 0}, "on_each_pair's_order": {"agree": 1, "disagree": 0}, "mean_difference": -0.095, "mean_absolute_difference_as_percent_of_the_mean_size": 8.3, "mean_absolute_difference_in_changes_between_members_as_percent_of_their_mean_size": 9.1}, "B2GP-PLYP-D3(BJ) against ωB97M-V": {"on_each_member's_sign": {"agree": 2, "disagree": 0}, "on_each_pair's_order": {"agree": 1, "disagree": 0}, "mean_difference": 0.135, "mean_absolute_difference_as_percent_of_the_mean_size": 11.8, "mean_absolute_difference_in_changes_between_members_as_percent_of_their_mean_size": 3.0}}}]}